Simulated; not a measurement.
{"formula": "Sr3Co3O8", "space_group": "Cm", "property": "Bader charges", "method": {"name": "r²SCAN+U (U = 2.3 eV on Co), with Bader's analysis of the density", "program": "our DFT code", "known_error": "In our tests on over 100 crystals, our DFT code's and VASP's mean charges of an element differed by 0.01 e in the median, and by about 0.3 e at most, in perchlorates, where our DFT code's match a calculation with all the electrons."}, "notes": ["Sites are numbered by element in the order of the structure's list, and are given only where an element's atoms differ by 0.05 e or more.", "A Bader charge is not an oxidation state: in a salt it's usually smaller, and in an alloy it also counts how the atoms share the space.", "Our own script averages the atoms' charges, and gives any maximum of the density on a bond between two like atoms of a non-metal or metalloid to those atoms.", "The remaining notes are on the crystal's structure and ground state.", "In our tests on oxides, the gap in r²SCAN with a U missed measured ones by 0.5 eV on average, and was about as often too wide as too narrow.", "r²SCAN+U can choose the wrong magnetic order, or give one to a crystal that really has none.", "With a U, an order of the d orbitals can distort a crystal far more than it really does."], "caution": "The crystal's structure or ground state is in some doubt; see the notes after the results.", "structure": {"cell": {"a": 7.846, "b": 7.851, "c": 11.925, "beta": 108.37}, "sites": [["Sr", "4b", 0, 0.2439, 0], ["Sr", "4b", 0.1616, 0.249, 0.3283], ["Sr", "4b", 0.3282, 0.2548, 0.6584], ["Co", "2a", 0.1545, 0, 0.8259], ["Co", "2a", 0.3248, 0, 0.1485], ["Co", "2a", 0.498, 0, 0.5114], ["Co", "2a", 0.6811, 0, 0.8326], ["Co", "2a", 0.8239, 0, 0.1615], ["Co", "2a", 0.9968, 0, 0.4902], ["O", "2a", 0.0781, 0, 0.1501], ["O", "2a", 0.1257, 0, 0.6733], ["O", "2a", 0.2299, 0, 0.4815], ["O", "2a", 0.29, 0, 0.9799], ["O", "2a", 0.5393, 0, 0.6798], ["O", "2a", 0.5741, 0, 0.1852], ["O", "2a", 0.7141, 0, 0.9976], ["O", "2a", 0.7701, 0, 0.5111], ["O", "2a", 0.9049, 0, 0.3179], ["O", "2a", 0.9172, 0, 0.8346], ["O", "4b", 0.1631, 0.2419, 0.8324], ["O", "4b", 0.3282, 0.2265, 0.1681], ["O", "4b", 0.492, 0.2279, 0.4808]], "relaxed_in": "r²SCAN+U (U = 2.3 eV on Co)", "starting_structure": "a calculated one from the Materials Project"}, "values": {"mean_charges_e": {"Sr": 1.62, "Co": 1.65, "O": -1.23}, "charges_of_unlike_sites_e": {"Co1": 1.65, "Co2": 1.65, "Co3": 1.59, "Co4": 1.62, "Co5": 1.71, "Co6": 1.7, "O1": -1.27, "O2": -1.17, "O3": -1.25, "O4": -1.17, "O5": -1.24, "O6": -1.2, "O7": -1.25, "O8": -1.29, "O9": -1.15, "O10": -1.23, "O11": -1.24, "O12": -1.19, "O13": -1.27}, "mean_basin_volumes_Å3": {"Sr": 15.8, "Co": 8.4, "O": 12.7}}, "ground_state": {"method": "r²SCAN+U", "program": "our DFT code", "energy_above_hull_meV_per_atom": 63, "magnetic_order": "ferrimagnetic", "kind_of_order_is_decided_in_this_method": false}, "notes_on_the_results": {"notes": ["The remaining notes are on the crystal's structure and ground state.", "The crystal's relaxation began in space group C2/m with 28 atoms in the primitive cell, and didn't keep that symmetry.", "The magnetic order is undecided, since the lowest states are too close to rank with confidence.", "Against the structure on which the magnetic orders were first compared, the lowest one's relaxation shifts atoms by up to 0.15 Å."]}, "run_times": {"this_property": ["Our DFT code, r²SCAN+U single point with Bader charges (28 atoms, 144 k-points, spin-polarised): 3.1 min on 16 vCPUs (AMD EPYC)."]}}